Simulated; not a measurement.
{"formula": "ZnFe2(SeO3)4", "space_group": "Pc", "property": "altermagnetism and spin splitting", "method": {"name": "r²SCAN+U (U = 2.5 eV on Fe)", "program": "dft", "known_error": "Its classing of a given order agreed with a second analysis for all 137 antiferromagnets in our tests, and r²SCAN overstated the largest splitting by 40% in the one metal that we set against photoemission (Yang et al., arXiv:2405.12575)."}, "notes": ["A mean splitting is over a k-mesh with points where symmetry allows no splitting, which in our tests made it typically 5% too low, and can hide most of a small one.", "The remaining notes are on the crystal's structure and ground state.", "In our tests on oxides, the gap in r²SCAN with a U missed measured ones by 0.5 eV on average, and was about as often too wide as too narrow.", "r²SCAN+U can choose the wrong magnetic order, or give one to a crystal that really has none."], "structure": {"cell": {"a": 8.223, "b": 8.033, "c": 8.091, "beta": 92.26}, "sites": [["Zn", "2a", 0.0002, 0.0997, -0.0005], ["Fe", "2a", 0.1629, 0.2621, 0.4055], ["Fe", "2a", 0.6539, 0.2367, 0.8989], ["Se", "2a", 0.3408, 0.0685, 0.1081], ["Se", "2a", 0.4835, 0.4419, 0.5748], ["Se", "2a", 0.7485, 0.1798, 0.3203], ["Se", "2a", 0.9722, 0.4026, 0.7066], ["O", "2a", 0.046, 0.4688, 0.3573], ["O", "2a", 0.1431, 0.305, 0.6476], ["O", "2a", 0.175, 0.19, 0.165], ["O", "2a", 0.2235, 0.0169, 0.449], ["O", "2a", 0.3886, 0.3361, 0.4132], ["O", "2a", 0.4436, 0.215, 0.0086], ["O", "2a", 0.5855, 0.2795, 0.667], ["O", "2a", 0.6393, 0.008, 0.3497], ["O", "2a", 0.6405, 0.4711, 0.9713], ["O", "2a", 0.7981, 0.164, 0.1148], ["O", "2a", 0.8945, 0.2477, 0.8301], ["O", "2a", 0.9347, 0.1291, 0.4134]], "relaxed_in": "r²SCAN+U (U = 2.5 eV on Fe)", "starting_structure": "a calculated one from the Materials Project"}, "values": {"is_altermagnet": true, "largest_spin_moment_within_a_sphere_μB": 3.99, "wave_type": "d", "mean_splitting_in_the_top_1_eV_of_filled_states_eV": 0.015, "mean_splitting_in_the_bottom_1_eV_of_empty_states_eV": 0.011, "largest_splitting_in_those_filled_states_eV": 0.085, "is_clearly_below_other_sorts_of_order": true, "best_other_order_less_best_altermagnet_meV_per_magnetic_atom": 0.5}, "ground_state": {"method": "r²SCAN+U", "program": "dft", "energy_above_hull_meV_per_atom": 1, "magnetic_order": "antiferromagnetic"}, "notes_on_the_results": {"notes": ["In the calculated order, spins are opposed in all of the Fe2–Fe2 pairs at 5.55 Å and in all of the Fe1–Fe1 pairs at 5.57 Å. An element's sites are numbered as they come in the structure. The real crystal's pattern can be another.", "It is an altermagnet, of d-wave type. No translation or inversion takes one spin's atoms to the other's, but a glide reflection does. So the two spins' bands are split, with a sign that changes across two surfaces through Γ. Of the orders that were searched, the best that isn't an altermagnet lies 0.5 meV per Fe higher. That compares the best order of each sort on the structure and k-points of the search's rougher runs, and so leaves out what each gains by relaxing. An order that alternates from cell to cell is no altermagnet. For each of the 7 distinct ways to double the cell, the one that is most like this order was also run, with no atom moved from this order's own relaxed structure. The lowest of those, which alternates across the (100) planes, lies 0.6 meV per Fe higher. The energy that is given for the best other order counts the lowest of the doubled cells too.", "The splittings leave out spin–orbit coupling, and are between each band and the same band of the other spin at its k-point. The largest splitting found in the top 1 eV of the filled states is 0.085 eV, between −1.01 and −0.92 eV from the valence top, at a point near k = (0.5, 0.25, −0.33). Bands are paired in order of energy, which understates a splitting where they cross. Here k is in the reciprocal axes of the conventional cell."]}, "run_times": {"this_property": ["r²SCAN+U single point, 8 runs (spin-polarised): from 70 s (38 atoms, 48 k-points) to 2.5 min (76 atoms, 24 k-points) on 16 vCPUs (AMD EPYC), summing to 16 min."]}}